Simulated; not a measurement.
{"formula": "Bi2PdZrO6", "space_group": "C2", "property": "relaxed structure and formation energy", "method": {"name": "r²SCAN", "program": "dft", "known_error": "On oxides and halides in our tests, it missed measured formation enthalpies by 0.07 eV per atom and volumes by 1% on average. Its competing phases and elements may have used any of our builds. Put on one zero, their energies agreed within 0.13 meV per atom in nine of ten, but about one magnetic run in fifty ended in another state."}, "notes": ["A learned potential took the relaxation's first steps, and DFT finished it. No distortion of lower symmetry was looked for, except any that an order of spins or orbitals brings, so the crystal may be unstable against one.", "The values with spin–orbit coupling rest on a further run, with no atom moved. All the others leave it out. In our tests on four compounds of Pb, formation energies lay 0.12 eV per atom below measured enthalpies on average without the coupling, and 0.03 below with it.", "The hull is built from a list of measured and predicted phases of these elements, in the same method. Most of those were relaxed by a learned potential and then loosely by DFT, which in a few left the potential's cell as it was.", "In our tests the cohesive energies of 22 transition metals missed by 0.4 eV per atom on average, and a compound carries its elements' errors in proportion.", "Without spin–orbit coupling, which lowers free atoms of Tl, Pb, Bi and Po, the cohesive energy is too high.", "A label such as O1 counts that element's sites, in the structure's order.", "Our list of phases has no other structure of this formula, so none was compared.", "In our tests on compounds of Rh, Ir, Pd, Pt or Au with oxygen or a halogen, the gap in r²SCAN was typically 30 to 50% narrower than HSE06's, which may itself be too wide."], "values": {"formation_energy_eV_per_atom": -1.784, "energy_above_hull_meV_per_atom": 109, "cohesive_energy_eV_per_atom": 4.92, "band_gap_eV": 1.42, "gap_is_direct": false, "least_direct_gap_eV": 1.56, "density_g_per_cm3": 8.35, "volume_Å3_per_atom": 14.16, "magnetic_order": "none", "formation_energy_with_spin_orbit_eV_per_atom": -1.692, "band_gap_with_spin_orbit_eV": 1.33, "least_direct_gap_with_spin_orbit_eV": 1.47, "dimensions_of_bonding": 3, "is_polar": true, "nearest_neighbours_Å": {"Pd–O": 2.01, "Zr–O": 2.07, "Bi–O": 2.21}, "neighbours": {"Bi": "6 O at 2.21 to 2.81 Å [1 more O at 3.17 Å]", "Pd": "4 O (2 at 2.01 and 2 at 2.05 Å) [PdO₄ square, angles 86 to 96°]", "Zr": "6 O (2 at 2.07, 2 at 2.11 and 2 at 2.13 Å) [ZrO₆ octahedron, angles 79 to 101°]", "O1": "1 Pd at 2.05 Å, 1 Zr at 2.13 Å and 2 Bi at 2.21 and 2.81 Å", "O2": "1 Pd at 2.01 Å, 1 Zr at 2.11 Å (Pd–O–Zr 128°) and 2 Bi at 2.48 and 2.53 Å", "O3": "1 Zr at 2.07 Å and 2 Bi at 2.24 and 2.34 Å"}, "shortest_distances_of_other_pairs_Å": {"Bi–Pd": 3.32, "Bi–Zr": 3.37, "Bi–Bi": 3.66, "Pd–Zr": 3.69}, "lowest_mixture_of_other_formulas": [{"formula": "Bi2PdO4", "space_group": "P4/ncc", "share_of_atoms": 0.7, "formation_energy_eV_per_atom": -1.1, "structure_is_from": "the Materials Project"}, {"formula": "ZrO2", "space_group": "P2_1/c", "share_of_atoms": 0.3, "formation_energy_eV_per_atom": -3.742, "structure_is_from": "the Materials Project"}], "energy_above_that_mixture_meV_per_atom": 109}, "structure": {"cell": {"a": 10.788, "b": 5.558, "c": 5.013, "beta": 109.64}, "sites": [["Bi", "4c", 0.2418, 0, 0.7317], ["Pd", "2a", 0, 0.9525, 0], ["Zr", "2b", 0, 0.4407, 0.5], ["O", "4c", 0.0864, 0.6979, 0.3004], ["O", "4c", 0.0894, 0.1953, 0.3003], ["O", "4c", 0.181, 0.3901, 0.813]], "relaxed_in": "r²SCAN", "before_relaxation": {"source": "a calculated one from the Alexandria database", "space_group": "C2", "cell": {"a": 10.968, "b": 5.647, "c": 5.082, "beta": 110.83}, "sites": [["Bi", "4c", 0.2392, 0, 0.7226], ["Pd", "2a", 0, 0.9465, 0], ["Zr", "2b", 0, 0.4373, 0.5], ["O", "4c", 0.0868, 0.696, 0.3095], ["O", "4c", 0.0892, 0.1881, 0.304], ["O", "4c", 0.1814, 0.3785, 0.8147]]}}, "notes_on_the_results": {"notes": ["Through its 6 O, Bi shares edges with 2 Bi, 1 Pd and 2 Zr, and corners with 2 Bi (Bi–O–Bi 114°), 2 Pd and 2 Zr. Through its 4 O, Pd shares edges with 2 Bi, and corners with 4 Bi and 4 Zr. Through its 6 O, Zr shares edges with 4 Bi, and corners with 4 Bi and 4 Pd.", "The formation energy is relative to rhombohedral Bi, fcc Pd (ferromagnetic in r²SCAN, unlike the real metal; the moments lower that metal by about 10 meV per Pd atom), ω-Zr (lower in r²SCAN than its usual form) and O₂ molecules.", "No moments survive from a start with parallel spins.", "The band gap is indirect, from the zone-boundary point k = (0.5, 0.5, 0) to a point near k = (0, 0.53, 0.5). The least direct gap lies at a point near k = (0, 0.5, 0.5). Here k is in the reciprocal axes of the conventional cell."]}, "run_times": {"relaxation_and_ground_state": ["The learned potential PET-MAD, first guess at the structure, which DFT may not use (10 atoms): 12 s on 4 vCPUs (AMD EPYC).", "r²SCAN single point, 3 runs (10 atoms): from 8 s (48 k-points) to 23 s (270 k-points) on 4 vCPUs (AMD EPYC), summing to 54 s.", "r²SCAN relaxation (10 atoms, 72 k-points, 9 steps): 20 s on 4 vCPUs (AMD EPYC).", "r²SCAN single point with band energies, 2 runs (10 atoms, 72 k-points): 12 s (bands at 26 k-points) and 24 s (bands at 114 k-points) on 4 vCPUs (AMD EPYC).", "r²SCAN+SOC single point with band energies (10 atoms, 48 k-points, bands at 12 k-points): 10 s on 16 vCPUs (AMD EPYC).", "Together these used 11 vCPU-minutes."]}}